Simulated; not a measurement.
{"material": "amorphous SiO₂/largely crystalline HfO₂ with an oxide layer of 50% Ca and 50% U", "family": "dipole layers between amorphous silica and largely crystalline hafnia", "design": {"dopant": "U", "codopant": "Ca", "share": 50}, "added_cations_1e14_per_cm2": {"Ca": 3.63, "U": 3.63}, "method": "Learned potentials made this structure. NEP89 quenched the two films, and PET-MAD relaxed them, and then, with every mass set to 25 u, melted the middle of the stack at 5000 K, held it at 3200 K for 4.5 ps, cooled it to 1400 K in 9 ps and then to 100 K, and relaxed it. r²SCAN at 500 eV (PAW, Γ point, dipole correction) then relaxed it for up to 12 steps, towards 0.12 eV/Å. Atoms tagged 0 stayed where the potentials put them, and those tagged 2 moved as one body. The undoped stacks' and crystalline oxides' values were calculated beforehand in the DFT code, with the same PAW files. A threshold shift is the vacuum step of a blank, which is the same stack with a layer of HfO₂, less this stack's.", "check_against_measurements": "This method missed its check: for six elements, differences between mean shifts were 0.32 V off, where 0.25 was allowed and predicting no change gives 0.44. That supports a large change's direction, and not its size. The other quantities are unchecked. No measured shift was compared for Ca. No measured shift was compared for U.", "limits": "There is no silicon channel, gate metal or fixed charge, and the layer was put at the interface by hand. The potentials have no explicit long-range electrostatics. PET-MAD's energies favour large dipoles more than r²SCAN's do, so it probably exaggerates differences between layers. The slab's free faces can set its gap. The melt's height is fixed by an assumed volume for each oxide, which the added thickness mostly repeats.", "note": "This is one small glass. Its step scatters from glass to glass by 0.6 to 1.2 V, depending on the layer, so only the mean of many is a prediction. A state's shares are as the DFT code divides it among the atoms, and another division would give other shares.", "zero_of_the_shifts": "The blank only adds HfO₂ to HfO₂, which should shift nothing, yet its vacuum step lies 0.26 ± 0.05 V from that of the stack with no layer, for an unknown cause. So the zero of these shifts is unsure by about that much, and those from the blank were mostly more negative than the measured ones.", "threshold_shift_of_all_cells_V": {"mean": -0.321, "standard_error": 0.074, "cells": 124, "mean_from_the_stack_with_no_layer": -0.041}, "r2SCAN": {"vacuum_step_hafnia_less_silica_eV": -0.784, "slab_gap_eV": 0.725, "highest_filled_state_shares": {"Si": 0.0, "O": 0.94, "Hf": 0.05, "U": 0.01, "Ca": 0.0}, "lowest_empty_state_shares": {"Si": 0.0, "O": 0.11, "Hf": 0.0, "U": 0.88, "Ca": 0.0}, "threshold_shift_V": -1.133, "largest_force_left_eV_per_angstrom": 0.823, "dopants": {"Ca": {"effective_coordination_number": 4.96, "oxygen_bond_angstrom": 2.338, "share_of_its_oxygens_on_Si": 0.45, "share_of_its_oxygens_on_Hf": 0.55}, "U": {"effective_coordination_number": 3.97, "oxygen_bond_angstrom": 1.977, "share_of_its_oxygens_on_Si": 0.33, "share_of_its_oxygens_on_Hf": 0.5}}, "Si_O_Si_bridges": 39, "oxygens_on_one_Si": 18, "O_O_bonds": 0}, "structure_from_the_learned_potentials": {"cell_angstrom": [10.5, 10.5, 29.0], "elements": "Si Si O O Si O Si O O O O O Si O O O Si O O O O Si O O Si O O O O O Si O O O O O O Si O O Si O O O Si O O O O O O Si O Si O O O Si O Si Si O Si Si Si Si Si O Si O Si O O O O Hf O Hf O O Hf O O Hf Hf Hf O Hf Hf O Hf O O O O O O O O Hf Hf O O O Hf Hf O Hf O O O O O Hf O O Hf Hf O O O Hf O O O O O Hf O O O Hf Hf O O O O Hf Hf Hf O O O O U O O O U O O O Ca O O O U O O Ca O Ca U O Ca O O O", "tags": "111011001010100101001111001110011000111011100111001000000111101000000110222122221111121121111222212122212212221121122211112111211122212211212121111111111111111111111111", "positions_angstrom": [[9.495, 9.359, 13.505], [0.232, 7.002, 14.931], [9.2, 8.646, 12.068], [8.092, 8.083, 7.5], [0.234, 2.825, 8.841], [10.132, 0.33, 13.273], [3.524, 4.917, 7.525], [3.116, 3.634, 6.581], [2.113, 9.811, 10.316], [4.098, 6.416, 5.033], [2.868, 2.465, 10.38], [0.769, 2.7, 5.604], [2.543, 1.314, 14.945], [2.774, 8.664, 6.003], [2.64, 6.227, 7.166], [7.567, 1.408, 9.476], [5.498, 5.743, 5.666], [0.835, 4.076, 9.729], [1.29, 6.825, 5.078], [4.812, 10.078, 5.597], [4.429, 8.454, 10.089], [2.375, 4.044, 10.295], [0.882, 7.288, 16.338], [4.473, 0.397, 10.542], [6.309, 0.128, 5.792], [5.06, 5.32, 7.172], [5.084, 6.533, 11.703], [2.603, 4.602, 11.796], [3.339, 4.684, 9.13], [6.863, 2.955, 7.235], [2.055, 2.389, 6.56], [5.156, 2.229, 8.883], [7.351, 4.813, 15.796], [10.346, 6.828, 7.419], [1.585, 2.335, 8.119], [8.13, 5.674, 8.513], [0.036, 3.322, 12.528], [8.652, 2.092, 10.445], [5.172, 2.635, 11.575], [6.619, 6.899, 5.61], [7.84, 5.585, 14.454], [10.136, 1.705, 9.884], [6.953, 8.261, 10.712], [3.594, 10.123, 8.033], [2.75, 7.057, 5.772], [8.366, 6.141, 11.18], [6.395, 4.668, 10.458], [9.414, 7.834, 9.668], [6.418, 1.572, 5.032], [9.166, 7.465, 5.178], [8.706, 3.692, 10.176], [3.431, 10.082, 6.426], [10.021, 4.987, 5.667], [7.791, 7.989, 5.892], [2.642, 0.963, 6.062], [6.151, 4.342, 5.058], [6.517, 0.387, 7.377], [5.431, 8.074, 11.308], [8.107, 9.295, 14.308], [3.536, 9.764, 9.666], [4.411, 1.999, 10.292], [9.66, 3.036, 7.588], [7.917, 5.07, 10.033], [9.029, 7.041, 8.339], [10.364, 6.546, 5.808], [6.956, 3.012, 5.602], [6.589, 1.735, 8.262], [8.534, 3.008, 5.205], [9.867, 3.431, 6.013], [9.206, 6.296, 15.041], [8.47, 7.763, 10.975], [7.341, 9.453, 5.339], [6.024, 7.413, 23.962], [8.416, 9.162, 21.954], [3.216, 0.412, 23.909], [0.167, 5.618, 19.48], [5.695, 2.163, 22.15], [9.833, 0.409, 22.44], [6.023, 0.413, 23.962], [3.167, 9.163, 21.952], [6.326, 8.576, 14.645], [5.862, 1.306, 17.588], [7.266, 9.517, 18.437], [8.98, 2.25, 19.502], [9.112, 4.504, 16.864], [7.168, 9.162, 23.539], [1.834, 7.03, 19.542], [1.963, 2.014, 20.057], [4.582, 7.412, 22.435], [4.298, 7.48, 20.347], [2.75, 8.833, 19.874], [1.785, 0.059, 20.002], [3.072, 5.02, 17.806], [5.695, 5.662, 22.15], [3.166, 2.164, 21.952], [0.774, 0.409, 23.965], [3.166, 5.666, 21.953], [9.801, 7.441, 20.268], [8.464, 3.913, 23.914], [1.89, 3.326, 17.252], [1.919, 5.66, 23.54], [6.023, 3.914, 23.963], [0.444, 9.161, 22.152], [3.775, 6.978, 15.596], [7.169, 5.662, 23.54], [1.919, 2.16, 23.54], [5.252, 3.828, 16.874], [7.168, 2.161, 23.54], [0.774, 3.91, 23.968], [3.214, 3.912, 23.908], [8.326, 1.682, 15.035], [0.492, 4.724, 17.638], [8.416, 2.163, 21.955], [3.444, 5.599, 19.7], [6.078, 7.871, 16.471], [3.216, 7.413, 23.911], [9.832, 7.41, 22.44], [4.583, 3.913, 22.436], [4.641, 0.549, 20.343], [6.962, 7.573, 19.998], [5.834, 0.008, 14.857], [8.435, 8.913, 19.891], [0.444, 5.66, 22.153], [5.225, 6.138, 18.36], [3.794, 8.974, 18.191], [1.804, 4.331, 20.013], [0.443, 2.161, 22.155], [5.725, 8.19, 18.456], [9.659, 3.985, 20.362], [4.65, 3.988, 20.307], [0.776, 7.41, 23.965], [1.92, 9.159, 23.539], [9.832, 3.91, 22.441], [2.136, 2.18, 13.608], [8.465, 7.413, 23.914], [8.465, 0.411, 23.912], [3.974, 1.797, 15.566], [5.214, 2.152, 19.403], [4.583, 0.414, 22.437], [1.702, 4.244, 13.683], [5.694, 9.163, 22.149], [9.296, 0.355, 20.238], [8.416, 5.664, 21.955], [7.049, 2.841, 19.661], [9.377, 2.472, 13.736], [10.329, 3.739, 15.088], [2.588, 10.284, 14.458], [8.193, 1.704, 11.932], [4.54, 5.472, 16.328], [6.092, 2.546, 14.017], [0.519, 2.255, 18.783], [8.663, 2.778, 17.578], [1.711, 0.298, 12.232], [1.517, 1.652, 16.159], [0.118, 8.474, 14.221], [2.607, 4.216, 15.487], [5.647, 4.672, 12.352], [5.436, 8.936, 12.696], [1.016, 6.063, 13.877], [2.435, 8.831, 16.194], [6.764, 6.655, 13.896], [6.067, 0.696, 12.571], [6.012, 1.884, 15.784], [4.676, 4.791, 13.93], [7.096, 5.301, 19.958], [3.242, 2.359, 18.575], [7.882, 4.439, 13.286], [8.812, 5.637, 18.447]]}, "structure_after_r2SCAN": {"cell_angstrom": [10.5, 10.5, 29.0], "elements": "Si Si O O Si O Si O O O O O Si O O O Si O O O O Si O O Si O O O O O Si O O O O O O Si O O Si O O O Si O O O O O O Si O Si O O O Si O Si Si O Si Si Si Si Si O Si O Si O O O O Hf O Hf O O Hf O O Hf Hf Hf O Hf Hf O Hf O O O O O O O O Hf Hf O O O Hf Hf O Hf O O O O O Hf O O Hf Hf O O O Hf O O O O O Hf O O O Hf Hf O O O O Hf Hf Hf O O O O U O O O U O O O Ca O O O U O O Ca O Ca U O Ca O O O", "tags": "111011001010100101001111001110011000111011100111001000000111101000000110222122221111121121111222212122212212221121122211112111211122212211212121111111111111111111111111", "positions_angstrom": [[9.258, 9.004, 13.401], [0.017, 6.57, 14.455], [8.417, 8.879, 11.966], [8.092, 8.083, 7.5], [0.22, 2.793, 8.83], [10.028, -0.065, 13.389], [3.524, 4.917, 7.525], [3.116, 3.634, 6.581], [2.005, 9.789, 10.242], [4.098, 6.416, 5.033], [2.858, 2.35, 10.27], [0.769, 2.7, 5.604], [2.412, 0.922, 14.904], [2.774, 8.664, 6.003], [2.64, 6.227, 7.166], [7.527, 1.419, 9.51], [5.498, 5.743, 5.666], [0.827, 4.028, 9.751], [1.29, 6.825, 5.078], [4.812, 10.078, 5.597], [4.216, 8.325, 9.976], [2.4, 3.919, 10.178], [0.457, 7.225, 15.816], [4.45, 0.272, 10.498], [6.309, 0.128, 5.792], [5.06, 5.32, 7.172], [4.768, 6.456, 11.645], [2.805, 4.446, 11.649], [3.357, 4.645, 9.099], [6.863, 2.955, 7.235], [2.055, 2.389, 6.56], [5.131, 2.176, 8.851], [6.901, 4.769, 15.596], [10.346, 6.828, 7.419], [1.585, 2.335, 8.119], [8.13, 5.674, 8.513], [0.155, 3.044, 12.755], [8.64, 2.071, 10.476], [5.162, 2.534, 11.507], [6.619, 6.899, 5.61], [7.517, 5.322, 14.193], [10.101, 1.692, 9.864], [6.699, 7.858, 10.357], [3.594, 10.123, 8.033], [2.75, 7.057, 5.772], [8.375, 6.119, 11.206], [6.304, 4.756, 10.393], [9.326, 7.85, 9.701], [6.418, 1.572, 5.032], [9.166, 7.465, 5.178], [8.633, 3.679, 10.249], [3.431, 10.082, 6.426], [10.021, 4.987, 5.667], [7.791, 7.989, 5.892], [2.642, 0.963, 6.062], [6.151, 4.342, 5.058], [6.517, 0.387, 7.377], [5.266, 7.932, 11.13], [8.174, 8.723, 14.541], [3.435, 9.712, 9.618], [4.384, 1.865, 10.237], [9.66, 3.036, 7.588], [7.883, 5.073, 10.045], [9.029, 7.041, 8.339], [10.364, 6.546, 5.808], [6.956, 3.012, 5.602], [6.589, 1.735, 8.262], [8.534, 3.008, 5.205], [9.867, 3.431, 6.013], [9.015, 5.798, 14.659], [8.223, 7.726, 10.882], [7.341, 9.453, 5.339], [5.511, 7.282, 23.753], [7.903, 9.031, 21.746], [2.704, 0.281, 23.7], [-0.343, 5.494, 19.353], [5.182, 2.032, 21.942], [9.32, 0.278, 22.231], [5.51, 0.282, 23.753], [2.654, 9.033, 21.744], [6.242, 8.357, 14.482], [5.609, 0.862, 17.598], [6.935, 9.2, 18.06], [8.404, 2.123, 19.334], [8.616, 4.407, 16.764], [6.655, 9.031, 23.33], [1.357, 6.918, 19.27], [1.424, 1.84, 19.871], [4.069, 7.282, 22.226], [3.803, 7.302, 20.134], [2.304, 8.709, 19.674], [1.263, -0.104, 19.779], [2.623, 4.733, 17.652], [5.182, 5.531, 21.941], [2.653, 2.033, 21.744], [0.262, 0.278, 23.756], [2.653, 5.535, 21.744], [9.326, 7.321, 20.068], [7.952, 3.783, 23.705], [1.268, 3.106, 17.063], [1.407, 5.529, 23.331], [5.511, 3.783, 23.755], [-0.068, 9.03, 21.943], [3.362, 6.435, 15.528], [6.656, 5.531, 23.331], [1.406, 2.029, 23.331], [4.954, 3.37, 17.075], [6.656, 2.031, 23.332], [0.261, 3.78, 23.759], [2.702, 3.781, 23.699], [8.159, 1.307, 14.881], [0.007, 4.711, 17.484], [7.903, 2.033, 21.747], [2.907, 5.445, 19.538], [5.589, 7.681, 16.176], [2.703, 7.282, 23.702], [9.319, 7.279, 22.231], [4.07, 3.783, 22.227], [4.085, 0.459, 20.116], [6.456, 7.482, 19.817], [5.896, -0.211, 14.667], [7.975, 8.776, 19.66], [-0.069, 5.53, 21.944], [4.804, 5.943, 18.142], [3.414, 8.83, 18.019], [1.272, 4.213, 19.856], [-0.07, 2.03, 21.946], [5.317, 8.012, 18.204], [9.137, 3.825, 20.153], [4.124, 3.856, 20.094], [0.263, 7.279, 23.756], [1.408, 9.028, 23.33], [9.319, 3.779, 22.232], [2.321, 1.797, 13.472], [7.952, 7.282, 23.706], [7.952, 0.28, 23.704], [3.83, 1.199, 15.663], [4.686, 2.046, 19.142], [4.07, 0.283, 22.228], [2.031, 3.875, 13.517], [5.181, 9.032, 21.94], [8.756, 0.234, 20.006], [7.903, 5.534, 21.746], [6.505, 2.729, 19.519], [9.413, 2.123, 13.847], [9.986, 3.284, 15.418], [2.354, 9.873, 14.436], [8.27, 1.575, 11.957], [4.199, 4.995, 16.298], [5.794, 2.36, 14.203], [-0.015, 2.147, 18.541], [7.995, 2.674, 17.382], [1.576, -0.246, 12.32], [1.206, 1.362, 15.902], [-0.192, 7.752, 13.308], [2.516, 3.734, 15.432], [5.361, 4.606, 12.191], [5.426, 8.82, 12.481], [1.011, 5.496, 13.764], [2.25, 8.385, 16.084], [6.502, 6.429, 13.59], [6.092, 0.604, 12.52], [5.852, 1.557, 15.872], [4.244, 4.496, 13.721], [6.556, 5.178, 19.833], [2.662, 2.19, 18.375], [7.448, 4.138, 13.078], [8.268, 5.518, 18.317]]}, "run_times": ["melt and quench of 2 cells with the learned potential PET-MAD, 64 runs (168 atoms): 3,967 to 7,503 s each on 4 vCPUs (AMD EPYC).", "r²SCAN relaxation, 128 runs (168 atoms): 435 to 2,648 s each on 16 vCPUs (AMD EPYC, Intel Xeon).", "HSE06 single point, 4 runs (168 atoms): 721 to 2,052 s each on 16 vCPUs (AMD EPYC, Intel Xeon)."]}